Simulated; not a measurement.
{"formula": "Y4CoGa3", "space_group": "Pmm2", "property": "plasma frequency and Fermi velocity", "method": {"name": "r²SCAN", "program": "The DFT code and BoltzTraP2 26.3.1", "known_error": "In our tests on 28 metals, its plasma frequencies missed the measured ones by 13% in the median and were mostly too high, most of all in the magnets Fe and FeSn, at 1.7 and 2.6 times the measured."}, "notes": ["BoltzTraP2 interpolated the bands from 504 irreducible k-points. The sums over the Fermi surface are at 300 K, without spin–orbit coupling. The plasma frequency is Drude's, unscreened. All electrons are taken to have one mean free path λ, which isn't calculated. Correlations that make electrons heavier are left out.", "These are the figures of the magnetic order that is given, and can change much with that order.", "The remaining notes are on the crystal's structure and ground state.", "r²SCAN puts the magnetic metals Cr, Fe and Co too low in energy beside many of their compounds, so one that has been made can seem unstable, most of all where that element is among its competing phases.", "r²SCAN can give a metal moments that are too large, or that the real one lacks, and can choose the wrong order."], "structure": {"cell": {"a": 4.121, "b": 4.157, "c": 10.808}, "sites": [["Y", "1a", 0, 0, 0], ["Y", "1b", 0, 0.5, 0.2944], ["Y", "1c", 0.5, 0, 0.5168], ["Y", "1d", 0.5, 0.5, 0.7908], ["Co", "1a", 0, 0, 0.7145], ["Ga", "1b", 0, 0.5, 0.5828], ["Ga", "1c", 0.5, 0, 0.2242], ["Ga", "1d", 0.5, 0.5, 0.0795]], "relaxed_in": "r²SCAN", "starting_structure": "a calculated one from the Alexandria database"}, "values": {"plasma_frequency_eV": 2.62, "rms_fermi_velocity_1e5_m_per_s": 3.15, "resistivity_times_mean_free_path_1e-16_ohm_m2": 23.9, "lowest_plasma_frequency_eV": 1.49, "highest_plasma_frequency_eV": 3.2, "resistivity_times_mean_free_path_along_best_axis_1e-16_ohm_m2": 16.7, "resistivity_times_mean_free_path_along_worst_axis_1e-16_ohm_m2": 64.0, "spin_polarisation_of_current_percent": 2}, "ground_state": {"method": "r²SCAN", "program": "dft", "energy_above_hull_meV_per_atom": 69, "magnetic_order": "ferromagnetic"}, "notes_on_the_results": {"notes": ["The plasma frequency is 3.20 eV along a, 2.85 along b and 1.49 along c, with a root mean square of 2.62.", "The resistivity times λ is 16.7 × 10⁻¹⁶ Ω m² along a, 19.9 along b and 64.0 along c, with a harmonic mean of 23.9.", "The mean plasma frequency is 1.87 eV for the majority spin and 1.83 eV for the minority spin, which add in squares. In these sums the two spins have 0.34 and 0.28 states per eV and atom, with root-mean-square velocities of 3.04 and 3.27 × 10⁵ m/s. With one relaxation time, the current's spin polarisation is 2%, in favour of the majority spin."]}, "run_times": {"this_property": ["r²SCAN single point with band energies, 3 runs (8 atoms, 480 k-points, spin-polarised): from 2.2 min (bands at 210 k-points) to 3.2 min (bands at 504 k-points) on 4 vCPUs (Intel Xeon 6975P-C), summing to 7.7 min.", "r²SCAN single point with band energies, 2 runs (8 atoms, 480 k-points, bands at 320 k-points, spin-polarised): 34 to 57 s each on 16 vCPUs (AMD EPYC).", "BoltzTraP2, band interpolation and Boltzmann transport, 3 runs (8 atoms, 18 bands): from 4 s (82 irreducible k-points) to 5 s (504 irreducible k-points) on 4 vCPUs (Intel Xeon), summing to 14 s.", "Together these used 56 vCPU-minutes."]}}